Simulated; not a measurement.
{"formula": "BaEu2ZnO5", "space_group": "Pnma", "property": "relaxed structure and ground state", "method": {"name": "PBE+D3", "program": "dft", "in_general": "The crystal is relaxed with density functional theory in a plane-wave PAW code, using PBE+D3, with spin. That is PBE, a GGA functional, with the D3(BJ) correction for dispersion forces. DFT starts from a learned potential's guess (PET-MAD or PET-OMat) where that lies near the starting structure, and from the starting structure too where the guess goes far. A few collinear magnetic orders are tried wherever a moment survives, and the relaxation keeps the starting symmetry unless such an order lowers it. All this is at 0 K, for perfectly ordered crystals, without zero-point energy, spin–orbit coupling or a Hubbard U.", "caveats": ["The ground state's runs didn't search the filling of the open d or f shell, so a state of lower energy, perhaps with a gap, may have been missed."]}, "caution": "Some of these results are doubtful; see the notes after them.", "values": {"volume_Å3_per_atom": 14.49, "density_g_per_cm3": 7.47, "formation_energy_eV_per_atom": -2.583, "band_gap_eV": 0.0, "magnetic_order": "ferromagnetic", "net_spin_moment_μB_per_formula_unit": 12.0, "largest_atomic_spin_moment_μB": 6.02}, "structure": {"cell": {"a": 12.514, "b": 5.778, "c": 7.212}, "sites": [["Ba", "4c", 0.0999, 0.25, 0.0738], ["Eu", "4c", 0.2088, 0.25, 0.616], ["Eu", "4c", 0.4262, 0.25, 0.894], ["Zn", "4c", 0.3504, 0.25, 0.3049], ["O", "4c", 0.4033, 0.25, 0.5648], ["O", "8d", 0.0643, 0.5054, 0.6693], ["O", "8d", 0.2248, 0.0038, 0.3526]], "relaxed_in": "PBE+D3", "starting_structure": "a measured one from the Crystallography Open Database", "before_relaxation": {"space_group": "Pnma", "cell": {"a": 12.536, "b": 5.791, "c": 7.179}, "sites": [["Ba", "4c", 0.0991, 0.25, 0.0762], ["Eu", "4c", 0.2075, 0.25, 0.6182], ["Eu", "4c", 0.4253, 0.25, 0.8977], ["Zn", "4c", 0.3503, 0.25, 0.3092], ["O", "4c", 0.4022, 0.25, 0.5833], ["O", "8d", 0.0632, 0.5052, 0.6662], ["O", "8d", 0.2216, 0.0025, 0.353]]}}, "measured": ["Measured at an unlisted temperature: a = 12.536 Å, b = 5.791 Å and c = 7.179 Å (Kaduk et al., Journal of Research of the National Institute of Standards and Technology, 1999; COD 1521348). The relaxed volume is 0.1% larger. In the measured cell, the relaxed fractional coordinates put every atom within 0.14 Å of its measured place."], "notes_on_the_results": {"notes": ["Relaxed BaEu₂ZnO₅: space group Pnma, 36 atoms in the primitive cell, 14.49 Å³ per atom, 7.47 g/cm³", "Neighbours: Ba has 11 O at 2.66 to 3.30 Å and 1 Zn at 3.24 Å. Eu1 and Eu2 have 7 O at 2.32 to 2.46 Å and 1 Zn at 2.86 to 3.11 Å. Zn has 5 O (1 at 1.99, 2 at 2.02 and 2 at 2.15 Å) and 2 Eu at 2.86 and 3.11 Å [ZnO₅ square pyramid]. O1 has 1 Zn at 1.99 Å, 2 Eu at 2.39 and 2.46 Å and 3 Ba (1 at 2.66 and 2 at 2.89 Å). O2 and O3 have 1 Zn at 2.02 to 2.15 Å, 3 Eu at 2.32 to 2.44 Å and 2 Ba at 2.92 to 3.30 Å. The shortest Eu–Eu distance is 3.38 Å, Ba–Eu 3.57 Å and Ba–Ba 3.97 Å.", "Formation energy: −2.583 eV per atom, from bcc Ba (space group Im-3m), bcc Eu (space group Im-3m, antiferromagnetic in PBE+D3), hcp Zn (space group P6_3/mmc) and O₂ molecules.", "A moment of about 6 μB marks Eu as trivalent, or nearly so. The real trivalent ion has no moment in its ground state, since its orbital moment, which is left out here, cancels its spin. PBE+D3 also puts its one empty majority-spin 4f level at or just above the Fermi level, which closes any real gap or makes it far too narrow.", "Magnetism: ferromagnetic, with a net moment of 12.00 μB per formula unit (μ₀M = 1.073 T). The pairs that O bridges at over 140° are Eu–O–Eu at 4.73 Å (164°). The moments within atomic spheres, whose radii are about 0.4 of each atom's shortest bond and so grow with it, are Eu1 6.02, Eu2 5.99, O1 −0.04, O2 −0.09, O3 −0.11 μB.", "This is the lowest state found from 16 collinear starts. On the structure relaxed from parallel spins, rougher runs with fewer k-points give the states these energies in meV per Eu, by the share of pairs that are opposed: parallel, 0; none of Eu1–Eu2 at 3.38 Å, none at 3.54 Å, half at 3.71 Å, half of Eu1–Eu1 at 4.73 Å and none of Eu1–Eu2 at 5.88 Å, +27; none of Eu1–Eu2 at 3.38 Å, all at 3.54 Å, none at 3.71 Å, none of Eu1–Eu1 at 4.73 Å and none of Eu1–Eu2 at 5.88 Å, +28; all of Eu1–Eu2 at 3.38 Å, none at 3.54 Å, none at 3.71 Å, all of Eu1–Eu1 at 4.73 Å and all of Eu1–Eu2 at 5.88 Å, +34. With each relaxed and with the full k-points, the best other state lies 26 meV per Eu higher. The list leaves out further states, from +29 up.", "Band gap (PBE+D3): none, as the valence and conduction bands overlap, by at least 0.06 eV. The density of states at the Fermi level, averaged over about 0.1 eV, is 1.27 per eV per atom. Its spin polarisation is 100%, in favour of the majority spin. It is a half-metal: the minority spin has a gap of 3.44 eV, with the Fermi level 0.66 eV above the gap's lower edge. But PBE puts europium's filled 4f states too high, which often closes a gap, and makes what is said of the two spins unreliable. The electrons here nearly fill whole bands, so the real crystal may well be a semiconductor."], "on_the_method": {"caveats": ["A moment of about 6 μB marks Eu as trivalent, or nearly so. The real trivalent ion has no moment in its ground state, since its orbital moment, which is left out here, cancels its spin. PBE+D3 also puts its one empty majority-spin 4f level at or just above the Fermi level, which closes any real gap or makes it far too narrow.", "The density of states at the Fermi level, averaged over about 0.1 eV, is 1.27 per eV per atom. Its spin polarisation is 100%, in favour of the majority spin. It is a half-metal: the minority spin has a gap of 3.44 eV, with the Fermi level 0.66 eV above the gap's lower edge. But PBE puts europium's filled 4f states too high, which often closes a gap, and makes what is said of the two spins unreliable."]}}, "run_times": {"this_calculation": ["The learned potential PET-OMat, first guess at the structure, which DFT may not use (36 atoms): 14 s on 4 vCPUs (AMD EPYC).", "PBE+D3 single point (36 atoms, 16 k-points, spin-polarised): 45 s on 4 vCPUs (AMD EPYC).", "PBE+D3 single point, 20 runs (spin-polarised): from 14 s (36 atoms, 40 k-points, light settings) to 84 s (72 atoms, 90 k-points) on 16 vCPUs, summing to 10 min.", "PBE+D3 relaxation, 2 runs (spin-polarised, 5 steps): 51 s (36 atoms, 105 k-points) and 2.1 min (72 atoms, 90 k-points) on 16 vCPUs (AMD EPYC).", "PBE+D3 single point with band energies, 2 runs (36 atoms, 180 k-points, spin-polarised): 67 s (bands at 4 k-points) and 2.1 min (bands at 107 k-points) on 16 vCPUs (AMD EPYC).", "s-dftd3, D3 dispersion energies at several volumes (36 atoms): 2 s on 4 vCPUs (AMD EPYC).", "Together these used 4.5 vCPU-hours."]}}